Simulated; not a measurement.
{"formula": "ZnAl2Se4", "space_group": "I-4", "property": "point defect", "of": {"defect": "Li on Zn's site"}, "method": {"name": "HSE06 supercell at one k-point, with the atoms held where r²SCAN left them after a search in PBEsol, and corrected for its size", "program": "VASP 6.6.1, with our DFT code for the band gap and the permittivities, and pydefect 0.10.1 for the correction", "known_error": "Only two deep acceptors' levels were checked, which were 0.06 and 0.13 eV deeper than measured; it binds localised holes less deeply than our study in r²SCAN, by up to 2 eV in the widest gaps."}, "notes": ["Charges from +1 to −1 were calculated, in a supercell of 56 atoms whose images lie 11.1 Å apart. There, at one mean-value k-point, away from Γ, VASP relaxed eight defect structures with PBEsol, and then, with r²SCAN, the best at each charge that the defect held. A relaxation stops, often at its first step in the second functional, once it is predicted to gain under 4 meV more in the first or 8 meV in the second, and that gain is counted. One that runs out of steps may have up to 50 meV left. The size correction (after Kumagai and Oba) uses a static permittivity of 8.3 to 8.4 by axis.", "Only the nearest neighbours are listed, so longer bonds may be left out.", "The remaining notes are on the crystal's structure and ground state.", "The gap in r²SCAN is typically 20 to 30% too narrow, by our tests."], "caution": "Some of these results are doubtful; see the notes after them.", "structure": {"cell": {"a": 5.571, "c": 10.909}, "sites": [["Zn", "2a", 0, 0, 0], ["Al", "2b", 0, 0, 0.5], ["Al", "2c", 0, 0.5, 0.25], ["Se", "8g", 0.2385, 0.2511, 0.6313]], "relaxed_in": "r²SCAN", "starting_structure": "a measured one from the Crystallography Open Database"}, "values": {"host_band_gap_eV": 3.3, "stable_charges": [0, -1], "further_charges_may_be_stable": true, "transition_levels": [{"charges": "0/-1", "above_valence_band_eV": null, "below_conduction_band_eV": null}]}, "ground_state": {"method": "r²SCAN", "program": "our DFT code", "energy_above_hull_meV_per_atom": 0, "magnetic_order": "none"}, "notes_on_the_results": {"notes": ["VASP then ran HSE06 on two of the defect's structures and on the perfect cell, with the atoms held. Those are the states that were stable in r²SCAN or might become so, and the hybrid hasn't tested any other charge. The valence-band top is the perfect cell's highest level, moved by r²SCAN's step from its k-point to the true top, and the gap of 3.3 eV is HSE06's by our DFT code.", "As the Fermi level rises through the gap, the defect's charge goes from 0 to −1. (0/−1) isn't settled: at a charge of 0, the study in r²SCAN, with self-interaction taken out, traps its hole, and the hybrid binds it less than that study does, and by under 0.6 eV if at all, on a structure from that study. It isn't known whether the defect can turn positive.", "Counting from the valence-band top, the study from r²SCAN's energies, in the same gap, has (0/−1) at 0.76 eV. That study's energy at a charge of 0 isn't plain r²SCAN's, whose self-interaction tends to spread a carrier. The trapped hole's energy is taken from its orbital, as calculated in the same structure without that carrier.", "At a charge of −1, it has 4 Se at 2.52 Å, where Zn had 4 Se at 2.47 Å.", "With self-interaction taken out, the study in r²SCAN traps a hole 0.76 eV from the valence-band top, at a charge of 0. Methods can differ by half an eV or more on such a carrier, even on one structure.", "These further numbers aren't settled. A state at a charge of 0 isn't counted, since a carrier is bound less than in r²SCAN with its self-interaction taken out. If it is counted, then by HSE06's own states, at 0 and −1, (0/−1) lies 0.41 eV above the valence-band top.", "No starting structure put a second hole into the first one's distortion, so a state with two may lie lower than any here, which would deepen its level or add one.", "HSE06 often makes so wide a gap too narrow, by a few tenths of an eV or, in the widest, by over 2 eV, so levels may lie further from one edge or both than is given, and one just inside the true gap may be missed.", "The remaining notes are on the crystal's structure and ground state.", "Only estimates put some other structures of this formula higher, so one may still be lower. They rest partly on a stored DFT result in our DFT code's r²SCAN+rVV10, shifted by a fit to the scale of our DFT code's r²SCAN, and partly on a structure that a learned potential relaxed, and DFT didn't."]}, "run_times": {"this_property": ["Our DFT code, r²SCAN single point (7 atoms, 4×4×4 k-mesh): 7 s on 4 vCPUs (Intel Xeon 6975P-C).", "Our DFT code, HSE06 single point with band energies (7 atoms, 4×4×4 k-mesh, bands at 2 k-points): 39 s on 16 vCPUs (Intel Xeon).", "Our DFT code, r²SCAN single point with band energies (7 atoms, 128 k-points, bands at 4 k-points): 8 s on 4 vCPUs (Intel Xeon 6975P-C).", "Our DFT code, r²SCAN DFPT Γ-point phonons, permittivity and Born charges with their ground state (7 atoms, 5×5×5 k-mesh, further k-points of its own for the field's response): 28 s on 16 vCPUs (AMD EPYC).", "pydefect, finite-size charge corrections, 12 runs: 2 to 4 s each on 4 vCPUs (AMD EPYC), summing to 32 s.", "Its runs, timed or not, include those on the perfect crystal, and the semilocal search for the defect's structures."]}}